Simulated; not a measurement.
{"formula": "YB3O6", "space_group": "Ibam", "property": "band gap", "method": {"name": "HSE06, without phonons or spin–orbit coupling, but for the values that name the coupling", "program": "dft"}, "notes": ["HSE06's band edges were sought on its k-mesh, at points where the ground state's bands lie at or near their edges, and where its own levels pointed to a narrower gap. So a place that symmetry doesn't fix is usually taken from those bands, and is only rough.", "Coordinates of k are in the reciprocal axes of the conventional cell."], "structure": {"cell": {"a": 6.062, "b": 8.327, "c": 7.759}, "sites": [["Y", "4a", 0, 0, 0.25], ["B", "4b", 0.5, 0, 0.25], ["B", "8j", 0.1199, 0.3142, 0], ["O", "8j", 0.0664, 0.1588, 0], ["O", "16k", 0.1529, 0.3997, 0.1519]], "relaxed_in": "r²SCAN", "starting_structure": "a calculated one from the Materials Project"}, "values": {"band_gap_eV": 6.93, "gap_type": "indirect", "valence_top_at": "near k = (0, 0.83, 0)", "conduction_bottom_at": "Γ", "least_direct_gap_eV": 7.2, "least_direct_gap_at": "Γ", "band_gap_with_spin_orbit_eV": 6.93}, "ground_state": {"method": "r²SCAN", "program": "dft", "energy_above_hull_meV_per_atom": 0, "band_gap_eV": 5.64, "magnetic_order": "none"}, "notes_on_the_results": {"notes": ["Spin–orbit coupling doesn't change the gap in r²SCAN on this structure, and so is taken not to change HSE06's.", "The remaining notes are on the crystal's structure and ground state.", "The crystal's relaxation began in space group C2/c with 20 atoms in the primitive cell, and ended within 0.03 Å of the higher symmetry of space group Ibam."], "on_the_method": {"known_error": "In our tests on 19 crystals other than halides to which it gave over 6 eV, HSE06 missed the measured gap, mostly an edge of absorption, by 0.65 eV on average, and was usually too narrow."}}, "run_times": {"this_property": ["HSE06 single point with band energies (20 atoms, 3×3×3 k-mesh, bands at 4 k-points): 16 s on 16 vCPUs (Intel Xeon).", "r²SCAN+SOC single point with band energies (20 atoms, 45 k-points, with a search for the band edges over many further k-points): 18 s on 16 vCPUs (AMD EPYC).", "Together these used 9.1 vCPU-minutes.", "Of these, the runs added for a study of the band edges with spin–orbit coupling (methods run: r²SCAN+SOC) used 4.8 vCPU-minutes.", "A calculation may also rest on runs that weren't added for it."]}}